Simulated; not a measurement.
{"formula": "SrCa4(PO4)3F", "space_group": "P6_3", "property": "spin–orbit splittings at the band edges", "method": {"name": "r²SCAN with spin–orbit coupling", "program": "dft", "known_error": "In our tests on 11 semiconductors with no atom heavier than tellurium, r²SCAN's split-off energies were typically 5% under the measured ones (in Carrier and Wei, arXiv:cond-mat/0403409), while its gaps are usually too narrow, and its spin splittings have had only one test against measurement (Sakano et al., arXiv:1205.3005)."}, "notes": ["The bands, and so the gap, were made self-consistent with spin–orbit coupling, with no atom moved.", "Coordinates of k are in the reciprocal axes of the conventional cell.", "The remaining notes are on the crystal's structure and ground state.", "The gap in r²SCAN is typically 20 to 30% too narrow, by our tests."], "values": {"r²SCAN_gap_without_the_coupling_eV": 6.4, "r²SCAN_gap_with_the_coupling_eV": 6.4, "valence_top_at": "near k = (0.17, 0.17, 0)", "conduction_bottom_at": "Γ", "valence_spin_splitting_meV": 1, "conduction_spin_splitting_meV": 0, "conduction_spin_splitting_coefficient_α_eV_Å": "under 0.05"}, "structure": {"cell": {"a": 9.402, "c": 6.987}, "sites": [["Sr", "2b", "1/3", "2/3", -0.0023], ["Ca", "2b", "1/3", "2/3", 0.4977], ["Ca", "6c", 0.0071, 0.2476, 0.2475], ["P", "6c", 0.0278, 0.3927, 0.7497], ["O", "6c", 0.0752, 0.3247, 0.5756], ["O", "6c", 0.0956, 0.3517, 0.9293], ["O", "6c", 0.113, 0.5817, 0.7306], ["O", "6c", 0.1597, 0.6844, 0.2636], ["F", "2a", 0, 0, 0.2686]], "relaxed_in": "r²SCAN", "starting_structure": "a calculated one from the Materials Project"}, "ground_state": {"method": "r²SCAN", "program": "dft", "energy_above_hull_meV_per_atom": 4, "magnetic_order": "none"}, "notes_on_the_results": {"notes": ["Without the coupling, neither edge is a threefold level that lies clear of the other bands, so no split-off energy is given.", "Spins at the valence edge: the band's two branches lie within 1 meV of each other. The edge is a valley away from the k-points at which time reversal makes them meet, so it has no linear coefficient.", "Spins at the conduction edge: the band's two branches lie within 1 meV of each other. Near Γ they have no splitting that is linear in k, or one with a coefficient under 0.05 eV Å."]}, "run_times": {"this_property": ["r²SCAN+SOC single point with band energies (42 atoms, 36 k-points, with a search for the band edges over many further k-points): 2.6 min on 16 vCPUs (AMD EPYC)."]}}